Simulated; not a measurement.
{"formula": "V2CuAu", "space_group": "P4mm", "property": "orbital make-up of the electronic states", "method": {"name": "r²SCAN, with Löwdin's projections of the states", "program": "our DFT code", "known_error": "In our tests on 61 crystals, our DFT code and VASP agreed within 0.05 eV on a centre and 1 point on a share nine times in ten, but another choice of orbitals often changes a share by 10 to 60% of itself, and typically moves a centre by 0.1 eV, or by 0.3 for an early metal's d and 0.7 for a metal's p."}, "notes": ["Our DFT code projects the states on free atoms' orbitals, made orthogonal by Löwdin's method, and our own script averages over energy, so counts and shares are approximate.", "A shell's centre is the mean energy of the middle 80% of its filled states, over all its element's atoms, and its marks are the means around their 10% and 90% points. Its count includes its share of the bonds, so a formally empty shell has one too.", "Energies are from the Fermi level, and states are counted down to −12 eV, or −17 for V 3d. A shell may have gaps between its marks, so its centre is a mean and needn't be a level. Weight in a distant band can pull a mark far out, and the centre too.", "Densities of states are of both spins, and are converged to about 5%, except beside narrow peaks and in dips. Those at the Fermi level are averaged over about 0.1 eV, so beside a steep edge they take in its tail.", "The rest of the states lies in shells that aren't named, such as most elements' outer s, or in no orbital, as between the atoms. Most metals' empty p shells aren't projected on, so their neighbours' counts and shares take in part of that weight.", "These states are calculated without spin–orbit coupling, which would split Au 5d.", "The remaining notes are on the crystal's structure and ground state.", "r²SCAN can give a metal moments that are too large, or that the real one lacks, and can choose the wrong order."], "values": {"filled_shells": {"V 3d": {"electrons_per_atom": 3.9, "centre_eV": -1.41, "lower_mark_eV": -4.1, "upper_mark_eV": -0.3}, "Cu 3d": {"electrons_per_atom": 9.7, "centre_eV": -3.1, "lower_mark_eV": -4.4, "upper_mark_eV": -2.1}, "Au 5d": {"electrons_per_atom": 9.6, "centre_eV": -5.22, "lower_mark_eV": -6.3, "upper_mark_eV": -2.9}}, "states_at_the_fermi_level_per_eV_per_atom": 0.15, "mean_states_per_eV_per_atom_in_ranges_from_the_fermi_level": {"−1.5 to 0 eV": 1.13, "−0.3 to 0 eV": 1.18, "0 to 0.3 eV": 0.18, "0 to 1.5 eV": 0.59}, "shares_at_the_fermi_level_percent": {"V 3d": 62, "Cu 3d": 4, "Au 5d": 3, "the rest": 31}, "states_at_the_fermi_level_per_eV_per_atom_of_its_element": {"V 3d": 0.19, "Cu 3d": 0.022, "Au 5d": 0.019}}, "structure": {"cell": {"a": 3.144, "c": 5.805}, "sites": [["V", "1a", 0, 0, 0], ["V", "1b", 0.5, 0.5, 0.2561], ["Cu", "1a", 0, 0, 0.4786], ["Au", "1b", 0.5, 0.5, 0.7366]], "relaxed_in": "r²SCAN", "starting_structure": "a calculated one from the Alexandria database"}, "ground_state": {"method": "r²SCAN", "program": "our DFT code", "energy_above_hull_meV_per_atom": 77, "magnetic_order": "ferrimagnetic"}, "notes_on_the_results": {"notes": ["Within 1.5 eV of the Fermi level the density of states, per eV and atom and averaged over about 0.1 eV, is highest (1.99) at −0.25 eV. It stays above half of that from −0.47 to −0.12 eV. Within 1.5 eV of the Fermi level it is lowest (0.12) at +0.05 eV.", "The remaining notes are on the crystal's structure and ground state.", "Spin–orbit coupling takes the ground state's density of states at the Fermi level from 0.15 to 0.21 per eV per atom."]}, "run_times": {"this_property": ["Our DFT code, r²SCAN single point with density of states (4 atoms, 726 k-points, 5,292-point k-mesh for the density of states, spin-polarised): 50 s on 4 vCPUs (AMD EPYC)."]}}